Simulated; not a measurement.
{"formula": "Zr2CO", "space_group": "C2/c", "property": "orbital make-up of the electronic states", "method": {"name": "r²SCAN, with Löwdin's projections of the states", "program": "our DFT code", "known_error": "In our tests on 61 crystals, our DFT code and VASP agreed within 0.05 eV on a centre and 1 point on a share nine times in ten, but another choice of orbitals often changes a share by 10 to 60% of itself, and typically moves a centre by 0.1 eV, or by 0.3 for an early metal's d and 0.7 for a metal's p."}, "notes": ["Our DFT code projects the states on free atoms' orbitals, made orthogonal by Löwdin's method, and our own script averages over energy, so counts and shares are approximate.", "A shell's centre is the mean energy of the middle 80% of its filled states, over all its element's atoms, and its marks are the means around their 10% and 90% points. Its count includes its share of the bonds, so a formally empty shell has one too.", "What a shell has below the lowest energy that is counted, as in the 2s bands of N, O and F, is left out, so its count can be short.", "Energies are from the Fermi level, and states are counted down to −12 eV. A shell may have gaps between its marks, so its centre is a mean and needn't be a level. Weight in a distant band can pull a mark far out, and the centre too.", "Densities of states are of both spins, and are converged to about 5%, except beside narrow peaks and in dips. Those at the Fermi level are averaged over about 0.1 eV, so beside a steep edge they take in its tail.", "The rest of the states lies in shells that aren't named, such as most elements' outer s, or in no orbital, as between the atoms. Most metals' empty p shells aren't projected on, so their neighbours' counts and shares take in part of that weight."], "values": {"filled_shells": {"Zr 4d": {"electrons_per_atom": 2.7, "centre_eV": -3.96, "lower_mark_eV": -8.9, "upper_mark_eV": -0.6}, "C 2p": {"electrons_per_atom": 3.3, "centre_eV": -3.89, "lower_mark_eV": -5.0, "upper_mark_eV": -2.8}, "O 2p": {"electrons_per_atom": 4.9, "centre_eV": -6.88, "lower_mark_eV": -7.7, "upper_mark_eV": -5.2}}, "states_at_the_fermi_level_per_eV_per_atom": 0.3, "mean_states_per_eV_per_atom_in_ranges_from_the_fermi_level": {"−1.5 to 0 eV": 0.25, "−0.3 to 0 eV": 0.29, "0 to 0.3 eV": 0.31, "0 to 1.5 eV": 0.37}, "shares_at_the_fermi_level_percent": {"Zr 4d": 83, "C 2p": 7, "O 2p": 7, "the rest": 4}, "states_at_the_fermi_level_per_eV_per_atom_of_its_element": {"Zr 4d": 0.49, "C 2p": 0.08, "O 2p": 0.078}}, "structure": {"cell": {"a": 6.583, "b": 13.122, "c": 5.7, "beta": 124.82}, "sites": [["Zr", "8f", 0.2289, 0.0623, 0.2317], ["Zr", "8f", 0.2393, 0.1876, 0.7297], ["C", "4e", 0, 0.1885, 0.25], ["C", "4e", 0, 0.9364, 0.25], ["O", "4e", 0, 0.4363, 0.25], ["O", "4e", 0, 0.6886, 0.25]], "relaxed_in": "r²SCAN", "starting_structure": "a calculated one from the Alexandria database"}, "ground_state": {"method": "r²SCAN", "program": "our DFT code", "energy_above_hull_meV_per_atom": 45, "magnetic_order": "none"}, "notes_on_the_results": {"notes": ["Within 1.5 eV of the Fermi level the density of states, per eV and atom and averaged over about 0.1 eV, is highest (0.50) at the upper end of that range. Within 1.5 eV of the Fermi level it is lowest (0.19) at the lower end of that range.", "The remaining notes are on the crystal's structure and ground state.", "Another structure of this formula, one built by analogy with a form of Zr₆C₃O₂N, in space group R-3m, lies 18 meV per atom below the crystal."]}, "run_times": {"this_property": ["Our DFT code, r²SCAN single point with density of states (16 atoms, 7×7×7 k-mesh, 13×13×13 k-mesh for the density of states): 67 s on 16 vCPUs (AMD EPYC)."]}}